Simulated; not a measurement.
{"property": "formation energy and charge levels of a defect in a 2D semiconductor or insulator", "host": "monolayer MoS₂ (2H) under 2% biaxial compression", "formula": "MoS2", "defect": "Ru on a site of Mo", "symbol": "Ru_Mo", "series": ["Atoms on a site of Mo, in monolayer MoS₂ under 2% biaxial compression, with what is put in changing", "Ru_Mo in monolayer MoS₂, with the biaxial strain changing"], "method": "Plane-wave PAW DFT in our DFT code, on a free-standing monolayer that repeats only in its plane, with no symmetry and no vibrations. r²SCAN+rVV10 made 74 rough relaxations in a cell of 48 sites at one k-point, from different sites, remade bonds, random moves and net spins, and from the lowest neutral shapes among 120 relaxations in a learned potential. The search had no starts from the learned potential PET-MAD. In 3,051 other cases its starts gave a neutral form over 0.1 eV (4% of a typical gap) below the other first starts' in 1.0%, and such a form of another defect in 2.4%. That test covered only neutral states. r²SCAN+rVV10 relaxed the lowest few at each charge in the main cell of 108 sites at Γ, and HSE06, which has no dispersion here, relaxed the lowest few of those, and each charge's shape at the next. r²SCAN+rVV10 also tried HSE06's lowest. rev-vdW-DF2 relaxed only r²SCAN+rVV10's lowest, or failing that HSE06's. Each of these three functionals has its own lattice, which is strained and held. Forces were brought under 0.025 eV/Å. The charges from −2 to +2 were tried. The screened hybrid is a single point on HSE06's structure. It is r²SCAN with a share of exact exchange that follows the sheet's calculated screening, from 6% at short range to 100% at long range. Spin–orbit coupling is only in the values that name it, which are single points with any moment along the normal. Each listed charge's lowest state in the main cell was tested by our DFT code's search for lower electronic states. A charged cell is corrected to a lone defect by our own form of the dielectric-slab correction (after Komsa and others, Phys. Rev. X 4, 031044), with r²SCAN+rVV10's static polarisabilities and the far atoms' potentials.", "lab_check_and_known_error": "This kind missed its lab check for levels, sites and ionisation energies, and passed it for the type of doping. The levels were measured by tunnelling in Mo and W dichalcogenides on substrates, while these sheets are free, and are themselves uncertain by 0.1 to 0.35 eV. With spin–orbit shifts added, HSE06's one-electron levels missed 21 measured depths by 0.30 eV on average (14% of the gap, against a mark of 10%), mostly by being shallower, and ordered 87% of clearly different pairs rightly. Its charge transition levels missed 12 by 0.29 eV (15%), the screened hybrid's by 0.27 (14%), and both ordered only 55% rightly. HSE06 had the measured type of doping in 24 of 26 cases, and the site, shape or spin in 10 of 14, some of them measured on thicker crystals, and two hosts' ionisation energies missed by 3% on average. Before doubtful measurements were set aside those were 25 of 29, 10 of 15 and, for three hosts, 6%. No formation energy was checked against a measurement. In r²SCAN+rVV10, and mostly in Mo and W dichalcogenides, a cell about twice as large moved formation energies and levels by 0.02 eV on average (under 1% of the mean energy or gap), though a shallow carrier's can move by 0.2. In that functional VASP repeated 49 formation energies to 0.02 eV on average (0.7% of their mean size), and 99 levels to under 0.01 eV (0.3% of the gap). In 59 cases from across this kind, a search with three times the starts found an HSE06 state that was over 0.1 eV lower (4% of a typical gap) at 10 of 195 charges, by up to 0.85 eV, though at none in a Mo or W dichalcogenide.", "definitions": "A defect counts as named while its guests stay near their sites and no other atom leaves its own by most of a bond. Other defects of the same atoms, such as swaps, weren't searched in full. Charge transition levels are thermodynamic, between the lowest shapes and spins found at each charge, and include the weakly screened energy of charging a sheet in vacuum. Of the band gaps, only the screened hybrid's and G₀W₀'s have that energy too, so a level just beyond another method's edge (a negative depth) can be inside a free sheet's gap. The screened hybrid's depths can be a few tenths of an eV too large, as its gap is mostly wider than G₀W₀'s and lacks spin–orbit coupling. A substrate or a dielectric would narrow the gap, and make donors and acceptors shallower. A carrier spreads over the cell if its mean weight on the outer half of the atoms is over 60% of that on all. A charge that is only such a carrier isn't counted, and a method that doesn't hold a charge has no value for its levels. A defect that is positive at mid-gap acts as a donor, and one that is negative as an acceptor, while a neutral one may still be a deep trap. There two charges are given where a level lies within 0.1 eV, and a neutral defect's spread carrier counts as given up. The screening length is 2π times the in-plane polarisability. One-electron levels are Kohn–Sham eigenvalues above that method's valence band, aligned by the far atoms with no charge correction. They're among the ten bands on either side of the last filled one, less those that spread over the cell. Without spin or spin–orbit coupling each holds two electrons. HSE06's solid reservoirs have r²SCAN+rVV10's cells, which are scaled to its own minimum unless they hold layers, chains or molecules. In a limit that is rich in one of the host's elements, the monolayer sets the other's, and no further compound is considered. A method in which the monolayer is unstable against its elements has no such limits. Heights count from the bent sheet, and nearest atoms are in Å from the defect's middle, with z along the normal. Moments are Hirshfeld's. A small v is a vacancy.", "notes": ["HSE06 suits metals poorly, so its formation energies that rest on metallic Ru are less sure, though the levels don't rest on that. In HSE06, r²SCAN+rVV10 and rev-vdW-DF2 that metal has a cohesion of about 5.3, 6.7 and 7.2 eV an atom.", "In r²SCAN+rVV10 the level to the charge -2 lies well inside the conduction band, and isn't listed.", "In HSE06 the charge +2 is stable over less than 0.15 eV, which is within the method's error."], "host_values": {"lattice_constants_Å": {"HSE06": [3.087], "r²SCAN+rVV10": [3.109], "rev-vdW-DF2": [3.107]}, "bonds_in_HSE06_Å": {"Mo–S": [2.37]}, "band_gap_eV": {"HSE06": 2.5, "screened hybrid": 3.01, "r²SCAN+rVV10": 2.03, "rev-vdW-DF2": 1.81, "r²SCAN+rVV10 with spin–orbit coupling": 1.92}, "valence_band_from_the_vacuum_eV": {"HSE06": -6.28, "screened hybrid": -6.58, "r²SCAN+rVV10": -6.1, "rev-vdW-DF2": -6.07, "r²SCAN+rVV10 with spin–orbit coupling": -6.03}, "static_screening_length_in_r²SCAN+rVV10_Å": 41.1, "formation_energy_eV_per_formula_unit": {"HSE06": -2.88, "r²SCAN+rVV10": -2.73, "rev-vdW-DF2": -2.64}}, "formation_energy_when_neutral_eV": {"from hcp Ru and bcc Mo": {"HSE06": 2.9, "r²SCAN+rVV10": 3.07, "rev-vdW-DF2": 2.97}, "on the two limits": "They are lower bounds, since a guest's own compounds with the host's elements may form first, which can raise them by several eV.", "Mo-rich, with Ru from hcp Ru": {"HSE06": 2.9, "r²SCAN+rVV10": 3.07, "rev-vdW-DF2": 2.97}, "S-rich, with Ru from hcp Ru": {"HSE06": 0.03, "r²SCAN+rVV10": 0.33, "rev-vdW-DF2": 0.33}}, "charge_with_the_Fermi_level_at_mid_gap": {"HSE06": "0", "screened hybrid": "0", "r²SCAN+rVV10": "0", "rev-vdW-DF2": "0"}, "charges_stable_within_the_gap": {"HSE06": [2, 1, 0, -1], "screened hybrid": [2, 1, 0, -1]}, "charge_transition_levels": [{"transition": "(+2/+1)", "from_the_vacuum_eV": {"HSE06": -6.2, "screened hybrid": -6.18, "r²SCAN+rVV10": -6.19, "rev-vdW-DF2": -6.19, "r²SCAN+rVV10 with spin–orbit coupling": -6.2}, "above_the_valence_band_eV": {"HSE06": 0.08, "screened hybrid": 0.39, "r²SCAN+rVV10": -0.09, "rev-vdW-DF2": -0.13, "r²SCAN+rVV10 with spin–orbit coupling": -0.17}, "below_the_conduction_band_eV": {"HSE06": 2.42, "screened hybrid": 2.62, "r²SCAN+rVV10": 2.12, "rev-vdW-DF2": 1.94, "r²SCAN+rVV10 with spin–orbit coupling": 2.09}}, {"transition": "(+1/0)", "from_the_vacuum_eV": {"HSE06": -5.31, "screened hybrid": -5.26, "r²SCAN+rVV10": -5.29, "rev-vdW-DF2": -5.37, "r²SCAN+rVV10 with spin–orbit coupling": -5.29}, "above_the_valence_band_eV": {"HSE06": 0.97, "screened hybrid": 1.31, "r²SCAN+rVV10": 0.82, "rev-vdW-DF2": 0.69, "r²SCAN+rVV10 with spin–orbit coupling": 0.74}, "below_the_conduction_band_eV": {"HSE06": 1.53, "screened hybrid": 1.7, "r²SCAN+rVV10": 1.21, "rev-vdW-DF2": 1.12, "r²SCAN+rVV10 with spin–orbit coupling": 1.18}}, {"transition": "(0/-1)", "from_the_vacuum_eV": {"HSE06": -4.04, "screened hybrid": -4.06, "r²SCAN+rVV10": -4.12, "rev-vdW-DF2": -4.17, "r²SCAN+rVV10 with spin–orbit coupling": -4.13}, "above_the_valence_band_eV": {"HSE06": 2.24, "screened hybrid": 2.51, "r²SCAN+rVV10": 1.98, "rev-vdW-DF2": 1.89, "r²SCAN+rVV10 with spin–orbit coupling": 1.9}, "below_the_conduction_band_eV": {"HSE06": 0.26, "screened hybrid": 0.5, "r²SCAN+rVV10": 0.05, "rev-vdW-DF2": -0.08, "r²SCAN+rVV10 with spin–orbit coupling": 0.02}}], "agreement_of_the_methods": "HSE06, r²SCAN+rVV10 and rev-vdW-DF2 agree on the sign of the formation energy from the elements, and span 0.17 eV, or 6% of the largest. HSE06, screened hybrid, r²SCAN+rVV10 and rev-vdW-DF2 agree on its charge at mid-gap. From the vacuum, the 4 functionals' (+2/+1) levels span 0.02 eV, or 1% of HSE06's gap. From the vacuum, the 4 functionals' (+1/0) levels span 0.11 eV, or 4% of HSE06's gap. From the vacuum, the 4 functionals' (0/-1) levels span 0.13 eV, or 5% of HSE06's gap.", "states": [{"charge": 2, "method": "HSE06", "net_spin_μB": 0, "structure": "One Ru lies on a site of Mo, with 6 S at 2.35 Å and 6 Mo at 3.08 Å.", "Bader_charges_e": ["Ru +0.50"], "one_electron_levels_in_the_gap_eV": {"HSE06": ["1.54: empty, 50% on Mo, 32% on S, 18% on Ru", "1.64 (×2): empty, 41% on S, 37% on Mo, 22% on Ru", "2.45 (×2): empty, 57% on S, 33% on Ru, 10% on Mo"], "r²SCAN+rVV10 with spin–orbit coupling": ["1.00 (×2): empty", "1.04 (×2): empty", "1.12 (×2): empty", "1.69 (×2): empty", "1.76 (×2): empty", "1.80 (×4): empty", "1.87 (×2): empty"]}, "charge_correction_eV": 3.13, "nearest_atoms": ["Ru 0.00 0.00 0.00", "S -1.53 -0.88 1.55", "S -1.53 -0.88 -1.55", "S 0.00 1.76 1.55", "S 0.00 1.76 -1.55", "S 1.53 -0.88 1.55", "S 1.53 -0.88 -1.55", "Mo -1.55 -2.67 0.00", "Mo -1.54 2.67 0.00", "Mo 3.08 0.00 0.00", "Mo 1.54 2.67 0.00", "Mo -3.08 0.00 0.00", "Mo 1.54 -2.67 0.00"]}, {"charge": 1, "method": "HSE06", "net_spin_μB": 1, "structure": "One Ru lies 0.14 Å sideways from a site of Mo, with 6 S at 2.31 (×2) and 2.36 (×4) Å and 6 Mo at 2.98 (×2), 3.07 (×2) and 3.25 (×2) Å.", "largest_moments_μB": ["Mo 0.27", "Mo 0.27", "Ru 0.26"], "Bader_charges_e": ["Ru +0.54"], "one_electron_levels_in_the_gap_eV": {"HSE06": ["0.68: up, filled, 45% on Mo, 38% on S, 18% on Ru", "1.86: up, empty, 45% on Mo, 36% on S, 20% on Ru", "2.02: up, empty, 41% on S, 38% on Mo, 20% on Ru", "1.80: down, empty, 46% on Mo, 35% on S, 18% on Ru", "1.92: down, empty, 42% on Mo, 37% on S, 22% on Ru", "2.10: down, empty, 43% on S, 36% on Mo, 21% on Ru"], "r²SCAN+rVV10 with spin–orbit coupling": ["0.73: filled", "1.28 (×2): empty", "1.35: empty", "1.45: empty", "1.52: empty", "1.80: empty"]}, "charge_correction_eV": 0.79, "nearest_atoms": ["Ru 0.00 0.00 0.00", "S -0.15 1.79 1.53", "S -0.15 1.79 -1.53", "S -1.62 -0.77 1.53", "S -1.62 -0.77 -1.53", "S 1.47 -0.85 1.58", "S 1.47 -0.85 -1.58", "Mo 1.45 -2.61 0.00", "Mo 2.98 0.05 0.00", "Mo 1.41 2.72 0.00", "Mo -1.65 -2.58 0.00", "Mo -1.71 2.76 0.00", "Mo -3.24 0.10 0.00"]}, {"charge": 0, "method": "HSE06", "net_spin_μB": 0, "structure": "One Ru lies 0.28 Å sideways from a site of Mo, with 6 S at 2.29 (×2) and 2.37 (×4) Å and 6 Mo at 2.88 (×2), 3.05 (×2) and 3.41 (×2) Å.", "Bader_charges_e": ["Ru +0.54"], "one_electron_levels_in_the_gap_eV": {"HSE06": ["0.86: filled, 50% on Mo, 35% on S, 15% on Ru", "2.14: empty, 46% on Mo, 35% on S, 19% on Ru", "2.35: empty, 47% on Mo, 43% on S, 10% on Ru"], "r²SCAN+rVV10 with spin–orbit coupling": ["0.92 (×2): filled", "1.56 (×2): empty", "1.77 (×2): empty"]}, "nearest_atoms": ["Ru 0.00 0.00 0.00", "S 0.30 1.81 1.50", "S 1.72 -0.64 1.50", "S 0.30 1.81 -1.50", "S 1.72 -0.65 -1.50", "S -1.41 -0.81 -1.61", "S -1.40 -0.81 1.61", "Mo -2.88 0.10 0.00", "Mo -1.36 -2.54 0.00", "Mo -1.27 2.77 0.00", "Mo 1.77 -2.49 0.00", "Mo 3.40 0.22 0.00", "Mo 1.89 2.84 0.00"], "next_states_found": [{"higher_by_eV": {"HSE06": 0.2}, "net_spin_μB": 2, "structure": "One Ru lies 0.14 Å sideways from a site of Mo, with 6 S at 2.34 (×4) and 2.37 (×2) Å and 6 Mo at 2.97 (×2), 3.13 (×2) and 3.23 (×2) Å."}, {"higher_by_eV": {"HSE06": 0.26}, "net_spin_μB": 0, "structure": "One Ru lies 0.14 Å sideways from a site of Mo, with 6 S at 2.34 (×4) and 2.37 (×2) Å and 6 Mo at 2.97 (×2), 3.13 (×2) and 3.23 (×2) Å. Its moments are opposed (a broken-symmetry state), so this isn't a true gap between multiplets."}]}, {"charge": -1, "method": "HSE06", "net_spin_μB": 1, "structure": "One Ru lies 0.27 Å sideways from a site of Mo, with 6 S at 2.31 (×2), 2.35 (×2) and 2.37 (×2) Å and 6 Mo at 2.86, 2.93, 3.01, 3.19, 3.37 and 3.41 Å.", "largest_moments_μB": ["Mo 0.37", "Ru 0.31", "S 0.06", "S 0.06", "Mo 0.05"], "Bader_charges_e": ["Ru +0.58"], "one_electron_levels_in_the_gap_eV": {"HSE06": ["1.08: up, filled, 46% on Mo, 36% on S, 18% on Ru", "1.55: up, filled, 46% on Mo, 35% on S, 19% on Ru", "1.13: down, filled, 46% on Mo, 35% on S, 19% on Ru"], "r²SCAN+rVV10 with spin–orbit coupling": ["1.12: filled", "1.18: filled", "1.50: filled", "1.85 (×2): empty"]}, "charge_correction_eV": 0.79, "nearest_atoms": ["Ru 0.00 0.00 0.00", "S 1.71 -0.73 -1.48", "S 1.71 -0.73 1.48", "S 0.31 1.77 1.51", "S 0.31 1.77 -1.51", "S -1.38 -0.88 1.63", "S -1.38 -0.88 -1.63", "Mo -2.86 0.04 0.00", "Mo -1.32 -2.61 0.00", "Mo -1.26 2.74 0.00", "Mo 1.83 -2.62 0.00", "Mo 3.41 0.13 0.00", "Mo 1.90 2.79 0.00"], "next_states_found": [{"higher_by_eV": {"HSE06": 0.21}, "net_spin_μB": 3, "structure": "One Ru lies on a site of Mo, with 6 S at 2.36 Å and 6 Mo at 3.12 Å."}]}], "lowest_neutral_shapes_of_the_search": [{"method": "r²SCAN+rVV10, roughly, in the small cell", "above_the_lowest_eV": 0.0, "net_spin_μB": 0, "structure": "One Ru lies 0.27 Å sideways from a site of Mo, with 6 S at 2.30 (×2) and 2.39 (×4) Å and 6 Mo at 2.90 (×2), 3.08 (×2) and 3.42 (×2) Å."}, {"method": "r²SCAN+rVV10, roughly, in the small cell", "above_the_lowest_eV": 0.42, "net_spin_μB": 0, "structure": "One Ru lies 0.19 Å along the normal and 0.11 Å sideways from a site of Mo, with 6 S at 2.29 (×2), 2.31, 2.36 (×2) and 2.97 Å and 6 Mo at 3.01 (×2), 3.12, 3.14 and 3.19 (×2) Å."}], "run_times": ["r²SCAN+rVV10 single point in our DFT code (48 atoms): 12 s on 4 vCPUs (AMD EPYC).", "r²SCAN+rVV10 rough relaxations of the search, up to eight in turn, in our DFT code, 19 runs (48 atoms): 66 to 928 s each on 4 vCPUs (AMD EPYC 9755).", "relaxations with a learned potential, and not DFT (48 atoms): 6 s on one shared H100.", "r²SCAN+rVV10 single point in our DFT code, 6 runs (108 atoms): 25 to 126 s each on 16 vCPUs (AMD EPYC, AMD EPYC 9755).", "r²SCAN+rVV10 relaxation in our DFT code, 12 runs (108 atoms): 76 to 315 s each on 16 vCPUs (AMD EPYC 9755).", "HSE06 single point in our DFT code (108 atoms): 11 s on one H200.", "HSE06 relaxation in our DFT code, 10 runs (108 atoms): 10 to 29 s each on one H100.", "HSE06 search for a lower electronic state in our DFT code, 4 runs (108 atoms): 29 to 58 s each on one H100.", "r²SCAN+rVV10 search for a lower electronic state in our DFT code, 4 runs (108 atoms): 340 to 576 s each on 16 vCPUs (AMD EPYC 9755).", "screened hybrid single point in our DFT code (108 atoms): 22 s on one H200.", "screened hybrid single point with a search for a lower electronic state in our DFT code, 4 runs (108 atoms): 29 to 86 s each on one H100.", "rev-vdW-DF2 single point in our DFT code (108 atoms): 20 s on 16 vCPUs (AMD EPYC).", "rev-vdW-DF2 relaxation with a search for a lower electronic state in our DFT code, 4 runs (108 atoms): 85 to 274 s each on 16 vCPUs (AMD EPYC 9755).", "r²SCAN+rVV10 spin–orbit single point in our DFT code (108 atoms): 13 s on one H200.", "r²SCAN+rVV10 spin–orbit single point with a search for a lower electronic state in our DFT code, 4 runs (108 atoms): 17 to 45 s each on one H100."]}